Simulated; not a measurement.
{"formula": "W2FeIr9", "space_group": "P4/mmm", "property": "plasma frequency and Fermi velocity", "method": {"name": "r²SCAN", "program": "The DFT code and BoltzTraP2 26.3.1", "known_error": "In our tests on 28 metals, its plasma frequencies missed the measured ones by 13% in the median and were mostly too high, most of all in the magnets Fe and FeSn, at 1.7 and 2.6 times the measured."}, "notes": ["The sums over the Fermi surface are at 300 K, without spin–orbit coupling. The plasma frequency is Drude's, unscreened. All electrons are taken to have one mean free path λ, which isn't calculated. Correlations that make electrons heavier are left out.", "These are the figures of the magnetic order that is given, and can change much with that order.", "The remaining notes are on the crystal's structure and ground state.", "r²SCAN can give a metal moments that are too large, or that the real one lacks, and can choose the wrong order."], "caution": "Some of these results are doubtful; see the notes after them.", "structure": {"cell": {"a": 3.854, "c": 11.562}, "sites": [["W", "2g", 0, 0, 0.3265], ["Fe", "1a", 0, 0, 0], ["Ir", "1c", 0.5, 0.5, 0], ["Ir", "2e", 0, 0.5, 0.5], ["Ir", "2h", 0.5, 0.5, 0.3343], ["Ir", "4i", 0, 0.5, 0.1692]], "relaxed_in": "r²SCAN", "starting_structure": "a calculated one from the Alexandria database"}, "values": {"plasma_frequency_eV": 4.03, "rms_fermi_velocity_1e5_m_per_s": 5.27, "resistivity_times_mean_free_path_1e-16_ohm_m2": 17.1, "lowest_plasma_frequency_eV": 3.68, "highest_plasma_frequency_eV": 4.2, "resistivity_times_mean_free_path_along_best_axis_1e-16_ohm_m2": 15.6, "resistivity_times_mean_free_path_along_worst_axis_1e-16_ohm_m2": 21.3}, "ground_state": {"method": "r²SCAN", "program": "dft", "energy_above_hull_meV_per_atom": 0, "magnetic_order": "antiferromagnetic"}, "repeats": [{"of": "a sum over the Fermi surface", "report": ["It gave no result. It was stopped before it finished."], "run_times": {"this_calculation": ["BoltzTraP2, band interpolation and Boltzmann transport, 4 runs (24 atoms): from 5 s (32 bands, 50 irreducible k-points) to 15 s (36 bands, 708 irreducible k-points) on 4 vCPUs (AMD EPYC), summing to 32 s."]}}], "notes_on_the_results": {"notes": ["The plasma frequency is 4.20 eV in the ab plane and 3.68 along c, with a root mean square of 4.03. On their own k-mesh, these sums have 0.32 states per eV and atom at the Fermi level.", "The resistivity times λ is 15.6 × 10⁻¹⁶ Ω m² in the ab plane and 21.3 along c, with a harmonic mean of 17.1.", "A check of the slopes at some points suggests that the interpolation makes the plasma frequency about 6% too low."]}, "run_times": {"this_property": ["r²SCAN single point with band energies, 87 runs (24 atoms, 270 k-points, spin-polarised): from 72 s (bands at 50 k-points) to 5.9 min (bands at 255 k-points) on 16 vCPUs, summing to 3.6 h.", "BoltzTraP2, band interpolation and Boltzmann transport, 5 runs (24 atoms, 32 bands): from 5 s (50 irreducible k-points) to 29 s (1,890 irreducible k-points) on 4 vCPUs (Intel Xeon), summing to 54 s.", "BoltzTraP2, band interpolation and Boltzmann transport, 2 runs (24 atoms, 32 bands): 92 s (5,112 irreducible k-points) and 6.5 min (10,592 irreducible k-points) on 32 vCPUs (AMD EPYC).", "Together these used 62 vCPU-hours."]}}